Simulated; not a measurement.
{"formula": "Sr2LaPaO6", "space_group": "P2_1/c", "property": "electric field gradients and quadrupole couplings", "method": {"name": "r²SCAN", "program": "dft", "known_error": "In our tests on 74 crystals, 83 quadrupole couplings of various elements lay typically 10% from the measured ones, and within 25% four times in five, though small ones can be far off."}, "notes": ["The gradients are for atoms at rest. Vzz is the tensor's principal value of largest size. A coupling is the size of eQVzz/h, for the isotope's tabulated quadrupole moment Q (Stone, IAEA, INDC(NDS)-0833, 2021). A site's number counts its element's sites in the structure's order. The gradients are calculated with harder PAW data than usual, which can change the gradients at elements other than Pa by about a tenth.", "Spin–orbit coupling is left out, which can move the gradients at and beside Pa. In our tests it moved some heavy elements' by next to nothing, and Bi's in Bi₂Se₃ by over half.", "The remaining notes are on the crystal's structure and ground state.", "Few compounds of Pa have been made, so a missing competing phase is likelier than usual.", "Where empty 5f levels set the gap, that in r²SCAN can be far narrower than a hybrid functional's, and we haven't tested it against measurement.", "With spin–orbit coupling a gap in r²SCAN is usually too narrow, so it needn't be nearer the real one than the gap without."], "structure": {"cell": {"a": 6.068, "b": 6.265, "c": 10.615, "beta": 124.78}, "sites": [["Sr", "4e", 0.2324, 0.0484, 0.7466], ["La", "2a", 0, 0, 0], ["Pa", "2d", 0.5, 0, 0.5], ["O", "4e", 0.1524, 0.1851, 0.4432], ["O", "4e", 0.2455, 0.7136, 0.4295], ["O", "4e", 0.3825, 0.0568, 0.2647]], "relaxed_in": "r²SCAN", "starting_structure": "a calculated one from the Alexandria database"}, "values": {"sites": {"Sr": {"Vzz_1e21_V_per_m2": -6.46, "asymmetry": 0.58, "isotope": "87Sr", "quadrupole_coupling_size_MHz": 47.7, "highest_NQR_line_MHz": 7.72}, "La": {"Vzz_1e21_V_per_m2": 7.18, "asymmetry": 0.46, "isotope": "139La", "quadrupole_coupling_size_MHz": 35.8, "highest_NQR_line_MHz": 7.49}, "Pa": {"Vzz_1e21_V_per_m2": 15.7, "asymmetry": 0.45, "Vzz_axis": "at 55° to its shortest bond (to O)"}, "O1": {"Vzz_1e21_V_per_m2": 1.94, "asymmetry": 0.71, "isotope": "17O", "quadrupole_coupling_size_MHz": 1.2, "highest_NQR_line_MHz": 0.334}, "O2": {"Vzz_1e21_V_per_m2": 1.82, "asymmetry": 0.54, "isotope": "17O", "quadrupole_coupling_size_MHz": 1.12, "highest_NQR_line_MHz": 0.321}, "O3": {"Vzz_1e21_V_per_m2": -0.91, "asymmetry": 0.44, "isotope": "17O", "quadrupole_coupling_size_MHz": 0.563, "highest_NQR_line_MHz": 0.163}}}, "ground_state": {"method": "r²SCAN", "program": "dft", "energy_above_hull_meV_per_atom": 6, "magnetic_order": "none"}, "run_times": {"this_property": ["r²SCAN single point with electric field gradients (20 atoms, 120 k-points, 800 eV cutoff): 15 s on 16 vCPUs (AMD EPYC)."]}}